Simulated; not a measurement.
{"series": "Ru(PF3)* → Ru* + PF3*, on the clean faces of conductors", "what_changes": "the face", "about": "These values are gathered from the members' own records, and the series may have further members that aren't given here. A pair of members is compared in the methods that have both. The methods disagree on it if two put it in opposite orders, each by more than any stated margin, and it's otherwise too close to tell if one is within that margin. Signs are counted likewise. A percentage is null where the mean size is within the margin. Agreement between methods doesn't show that they're right.", "quantities": [{"quantity": "the reaction's energy, in eV"}, {"quantity": "the barrier, as the rise from the reactants to the highest of them, the top and the products, in eV", "methods_and_checks": ["Plane-wave PAW DFT. rev-vdW-DF2 made the structures and vibrations, from starts that learned potentials proposed, and r²SCAN+rVV10, optB88-vdW and RPBE are single points on those structures. optB88-vdW is close kin to rev-vdW-DF2, so their agreement shows little, and RPBE has no dispersion, so it binds large fragments too weakly. A star marks what is adsorbed. Each fragment is alone in its cell on a clean face, where a film that grows is crowded and rough. Energies are electronic, with no zero-point energy unless they say so. Against 15 barriers of small molecules on Ru, Rh, Ir and NiAl, derived from measurements (three are those of functionals that match molecular beams, one of them RPBE), the mean absolute error was 0.41 eV (46% of the mean size) in rev-vdW-DF2, 0.50 (55%) in r²SCAN+rVV10, 0.35 (39%) in optB88-vdW and 0.16 (18%) in RPBE. On average rev-vdW-DF2 put the 7 from the gas 0.56 eV (77%) too low, the 5 splittings on the surface 0.29 eV (31%) too low and the 3 recombinations 0.28 eV (22%) too high. In rev-vdW-DF2, 29 differences between them of over 0.2 eV (0.87 on average) were 58% off, and 86% had the right sign. So rev-vdW-DF2 missed our pass mark (0.2 eV and 25%, with differences under 50% off and 85% right in sign). RPBE met it. Trends between faces are barely tested. No measured case had a halogen, a precursor or a large ligand, or was on Mo or a silicide. In all 26 whole reactions that were checked against tabulated enthalpies (of metal halides, carbonyls and RuO₄), all four methods put the way from the gaseous precursor to the film too far uphill, by a mean 1.6 to 1.9 eV a molecule (47% to 57% of the mean size). Their spread doesn't show this error, and how it's shared among the steps is unknown."], "members": [{"member": "CsCl-type RuSi(110)", "note": "On a rigid slab the saddle has no imaginary mode, so its lowest one is left out of the rates. The top moves an atom of the slab by 1.24 Å, so it doesn't simply lie on the face as that was cut. ", "rev-vdW-DF2": 1.0, "r²SCAN+rVV10": 0.88, "optB88-vdW": 0.91, "RPBE": 1.32}, {"member": "Ru(0001)", "note": "The Ru–F distance is already 2.56 Å in the minimum before this saddle, as such a bond is stretched in the reactant too. Ru(PF3)* has a ligand that touches its Ru only by another atom than the usual P, which is 3.43 Å away. Ru(PF3)* is 0.45 eV higher in rev-vdW-DF2 in the lowest pose found with no bond past the usual limit.", "rev-vdW-DF2": 0.44, "r²SCAN+rVV10": 0.52, "optB88-vdW": 0.46, "RPBE": 0.47}, {"member": "RuAl(100)", "rev-vdW-DF2": 1.55, "r²SCAN+rVV10": 1.69, "optB88-vdW": 1.49, "RPBE": 1.55}, {"member": "RuAl(110)", "rev-vdW-DF2": 0.29, "r²SCAN+rVV10": 0.16, "optB88-vdW": 0.29, "RPBE": 0.35}]}]}